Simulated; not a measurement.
{"formula": "CuAg8", "space_group": "Immm", "property": "electric field gradients and quadrupole couplings", "method": {"name": "r²SCAN", "program": "dft", "known_error": "In our tests on 74 crystals, 83 quadrupole couplings of various elements lay typically 10% from the measured ones, and within 25% four times in five, though small ones can be far off."}, "caution": "Some of these results are doubtful; see the notes after them.", "structure": {"cell": {"a": 2.887, "b": 3.999, "c": 26}, "sites": [["Cu", "2a", 0, 0, 0], ["Ag", "4i", 0, 0, 0.1074], ["Ag", "4i", 0, 0, 0.2215], ["Ag", "4i", 0, 0, 0.3352], ["Ag", "4i", 0, 0, 0.448]], "relaxed_in": "r²SCAN", "starting_structure": "a calculated one from the Open Quantum Materials Database"}, "values": {"sites": null}, "ground_state": {"method": "r²SCAN", "program": "dft", "energy_above_hull_meV_per_atom": 42, "magnetic_order": "none"}, "notes_on_the_results": {"notes": ["The gradients are for atoms at rest. Vzz is the tensor's principal value of largest size, in 10²¹ V/m², and η its asymmetry. C_Q is the size of eQVzz/h, for ⁶³Cu, which has spin 3/2 and Q = −220 mb (Stone, IAEA, INDC(NDS)-0833, 2021). A site's number counts its element's sites in the structure's order. None is given as a value, since a gradient at Cu didn't settle.", "The gradient at Cu didn't settle, since its Vzz of about +0.43 changes by 0.19 on a coarser mesh of k-points.", "Vzz at other sites: Ag1 +0.09, Ag2 +0.16, Ag3 −0.04, Ag4 −0.43. Vzz at Ag is unsure, since it changes much with the k-points.", "At another element's site that isn't called unsure, a coarser mesh of k-points may change the gradient by up to a quarter, or by 0.04 × 10²¹ V/m² where it is small.", "The remaining notes are on the crystal's structure and ground state.", "Another structure of this formula, one from OQMD in space group I4/mmm, lies 11 meV per atom below the crystal."]}, "run_times": {"this_property": ["r²SCAN single point with electric field gradients, 2 runs (9 atoms): 28 s (1,296 k-points) and 43 s (3,136 k-points) on 16 vCPUs (Intel Xeon)."]}}